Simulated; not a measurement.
{"formula": "SrAg5Ga2", "space_group": "Immm", "property": "Bader charges", "method": {"name": "r²SCAN, with Bader's analysis of the density", "program": "our DFT code", "known_error": "In our tests on over 100 crystals, our DFT code's and VASP's mean charges of an element differed by 0.01 e in the median, and by about 0.3 e at most, in perchlorates, where our DFT code's match a calculation with all the electrons."}, "notes": ["Sites are numbered by element in the order of the structure's list, and are given only where an element's atoms differ by 0.05 e or more.", "A Bader charge is not an oxidation state: in a salt it's usually smaller, and in an alloy it also counts how the atoms share the space.", "Our own script averages the atoms' charges, and gives any maximum of the density on a bond between two like atoms of a non-metal or metalloid to those atoms.", "Electrons between the atoms, as in an electride, count as an atom's unless the density has a maximum there."], "values": {"mean_charges_e": {"Sr": 1.4, "Ag": -0.29, "Ga": 0.01}, "charges_of_unlike_sites_e": {"Ag1": -0.2, "Ag2": -0.31}, "mean_basin_volumes_Å3": {"Sr": 19.9, "Ag": 21.4, "Ga": 18.2}}, "structure": {"cell": {"a": 4.171, "b": 7.59, "c": 10.314}, "sites": [["Sr", "2a", 0, 0, 0], ["Ag", "2d", 0.5, 0, 0.5], ["Ag", "8l", 0, 0.1867, 0.3545], ["Ga", "4j", 0.5, 0, 0.245]], "relaxed_in": "r²SCAN", "starting_structure": "a calculated one from the Alexandria database"}, "ground_state": {"method": "r²SCAN", "program": "our DFT code", "energy_above_hull_meV_per_atom": 71, "magnetic_order": "none"}, "run_times": {"this_property": ["Our DFT code, r²SCAN single point with Bader charges (8 atoms, 540 k-points): 29 s on 4 vCPUs (AMD EPYC)."]}}